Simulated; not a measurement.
{"formula": "Ba5TiN4F2", "space_group": "Amm2", "property": "refractive index and optical absorption", "method": {"name": "r²SCAN by independent particles, moved to HSE06's gap, without excitons, local fields, phonons or spin–orbit coupling", "program": "dft", "known_error": "In our tests on 54 crystals with direct gaps over 1.2 eV, it missed the refractive index measured below the gap by 3% on average, while Abbe numbers were about a quarter too high, and absorption near the edge was often only half the measured."}, "notes": ["The onsets share the error of HSE06's gap. We have no test on such crystals, and in our tests on other compounds of early transition metals HSE06 was usually wider than the measured gap, mostly an edge of absorption, by 0.4 to 1.0 eV."], "caution": "Some of these results are doubtful; see the notes after them.", "values": {"refractive_index_at_long_wavelengths": 2.37, "electronic_permittivity": 5.63, "refractive_index_at_589_nm": 2.61, "refractive_index_at_589_nm_by_polarisation": {"along a": 2.71, "along b": 2.65, "along c": 2.48}, "birefringence_at_long_wavelengths": 0.099, "birefringence_at_589_nm": 0.232, "abbe_number": null, "onset_of_direct_absorption_at_1_per_μm_eV": 1.79, "onset_above_band_gap_eV": 0.22, "onset_of_direct_absorption_at_10_per_μm_eV": 2.93, "direct_absorption_at_589_nm_per_μm": 2.8, "efficiency_of_an_ideal_solar_cell_0.5_μm_thick_by_direct_absorption_percent": 22.8}, "structure": {"cell": {"a": 7.783, "b": 10.2, "c": 6.37}, "sites": [["Ba", "2a", 0, 0, 0], ["Ba", "8f", 0.2824, 0.1815, 0.4902], ["Ti", "2b", 0.5, 0, 0.011], ["N", "4c", 0.2924, 0, 0.1878], ["N", "4e", 0.5, 0.1548, 0.8295], ["F", "4d", 0, 0.2187, 0.7577]], "relaxed_in": "r²SCAN", "starting_structure": "a calculated one from the Alexandria database"}, "ground_state": {"method": "r²SCAN", "program": "dft", "energy_above_hull_meV_per_atom": 83, "magnetic_order": "none"}, "notes_on_the_results": {"notes": ["Every transition is moved up by 0.54 eV, which makes the least direct gap 1.62 eV, as in HSE06. The band gap in HSE06 is 1.56 eV, and without phonons nothing is absorbed between the two.", "The transition across r²SCAN's least direct gap, at Γ, is forbidden or nearly so: its Kane energy 2|p|²/m is under 0.01 eV. The first transition at that point whose mean Kane energy is 1 eV or more lies 2.76 eV higher.", "Some polarisation reaches 1 per μm at 1.71 eV, and at 2.48 eV all of them do, a spread of 0.76 eV. By axis, it is first reached at 2.04 eV along a, 1.71 eV along b and 2.48 eV along c.", "Up to 9 eV, the mean ε₂, smoothed by 0.1 eV, has a peak of 7.4 at 4.8 eV.", "Light of 589 nm lies above the direct gap, so the index there is the real part of a complex one, which we haven't tested and which can change fast with the wavelength. The mean index rises by 0.0778 from 656 to 486 nm, for an Abbe number of 20.7, which doesn't count, since the crystal absorbs at or near those wavelengths.", "Sunlight (AM1.5G) offers 26.8 mA/cm² above the band gap of 1.56 eV, of which a film 500 nm thick on a mirror, with no reflection at its front, absorbs 19.7 by direct transitions. With only the radiative loss of a perfect absorber with that gap, a film's efficiency would be 22.8%.", "The remaining notes are on the crystal's structure and ground state.", "At its size, the gap in r²SCAN is typically 20 to 40% too narrow, by our tests, and can be under half the real one."]}, "run_times": {"this_property": ["HSE06 single point with band energies (12 atoms, 84 k-points, bands at 4 k-points): 28 s on 16 vCPUs (AMD EPYC).", "r²SCAN single point with independent-particle optics (12 atoms, 60 k-points, 30-point k-mesh for the optics, 127 bands, k·p interpolation between the k-points): 60 s on 4 vCPUs (AMD EPYC).", "r²SCAN single point with independent-particle optics (12 atoms, 60 k-points, 1 k-point for the optics, 48 empty bands): 27 s on 4 vCPUs (AMD EPYC).", "Together these used 13 vCPU-minutes."]}}